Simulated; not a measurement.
{"step": "Ti(CH3)Cl3* + H* → Ti(CH3)Cl2* + HCl*", "face": "C54-TiSi₂(131)", "about": "Part of a network of reactions for the thermal atomic layer deposition of TiSi2 on itself. The slab was cut from the crystal at rev-vdW-DF2's lattice (a = 4.805, b = 8.267, c = 8.541 Å), and is 7.5 Å thick, with its lowest 50% of atoms held and Si and Ti outermost. In rev-vdW-DF2 its surface energy is 10% above that of the lowest face that was tried, (111), at chemical potentials midway between those of the film's equilibria with its two neighbouring solids. In rev-vdW-DF2's tests of this slab with Cl, CO and an adatom, a finer k-mesh than the energies' moved an energy of adsorption by up to 0.01 eV (0.8%), a wider cell (where the site was the same) by 0.008 eV (0.5%), and more held layers by 0.01 eV (0.7%), where the percentages are of those energies' mean size. By rev-vdW-DF2's static energies this ending would take up more Si even at the film's Si-poor limit, so a lone fragment here binds to a face that would probably be partly covered. The film is taken to be this form of the crystal, though it may grow in another, or be amorphous.", "method": "Plane-wave PAW DFT in our DFT code. rev-vdW-DF2 made the structures and vibrations, from starts that learned potentials proposed, and r²SCAN+rVV10, optB88-vdW and RPBE are single points on those structures. optB88-vdW is close kin to rev-vdW-DF2, so their agreement shows little, and RPBE has no dispersion, so it binds large fragments too weakly. A star marks what is adsorbed. Each fragment is alone in its cell on a clean face, where a film that grows is crowded and rough. Energies are electronic, with no zero-point energy unless they say so. The slab is Ti24Si48, with its lowest 36 atoms held, in a cell of 1.11 nm² by 25 Å, with a dipole correction. Its k-mesh is 2×2 shifted for structures and 3×3 shifted for energies, which are extrapolated from a Gaussian smearing of 0.2 eV. Each energy had a search for lower electronic states. rev-vdW-DF2's also tested for a magnet, and the other methods have spin only where it found one. Wavenumbers are with the slab held still, so by the reduced mass the stretch of a bond to one of its atoms is too low, by up to about half where that atom is much the lighter. Reactants and products are each at their lowest found, and apart, from runs that aren't among those timed here. For a metal complex that any cycle doses, a whole silane, H2, O2, O3 and N2O, that is only among the forms in which it lands from the gas. Atoms count as bonded within 1.22 times the sum of their covalent radii plus 0.1 Å, and hollows of different stacking aren't told apart.", "search": "The learned potential PET-MAD began 36 scans and 80 guesses with the bonds half made, and refined the lowest. Another learned potential climbed from 32 copies of the lowest tops. DFT tried 1 of the lowest paths, and a lower one may exist. Moves between sites and conformers are taken to be faster than the step. One calculator jumped between all these structures, which is the likely cause of any warning on its trajectory's energy.", "known_errors": ["Against 15 barriers of small molecules on Ru, Rh, Ir and NiAl, derived from measurements (three are those of functionals that match molecular beams, one of them RPBE), the mean absolute error was 0.41 eV (46% of the mean size) in rev-vdW-DF2, 0.50 (55%) in r²SCAN+rVV10, 0.35 (39%) in optB88-vdW and 0.16 (18%) in RPBE. On average rev-vdW-DF2 put the 7 from the gas 0.56 eV (77%) too low, the 5 splittings on the surface 0.29 eV (31%) too low and the 3 recombinations 0.28 eV (22%) too high. In rev-vdW-DF2, 29 differences between them of over 0.2 eV (0.87 on average) were 58% off, and 86% had the right sign. So rev-vdW-DF2 missed our pass mark (0.2 eV and 25%, with differences under 50% off and 85% right in sign). RPBE met it. Trends between faces are barely tested. No measured case had a halogen, a precursor or a large ligand, or was on Mo or a silicide.", "In all 26 whole reactions that were checked against tabulated enthalpies (of metal halides, carbonyls and RuO₄), all four methods put the way from the gaseous precursor to the film too far uphill, by a mean 1.6 to 1.9 eV a molecule (47% to 57% of the mean size). Their spread doesn't show this error, and how it's shared among the steps is unknown.", "A random 162 steps were searched again on PET-MAD alone, about three times as hard and from another seed. In rev-vdW-DF2 its top was over 0.1 eV lower (about 14% of a typical barrier) in 24, and that much higher in 11. Only 10 of the lower ones were converged saddles that lead to the products, and those were at most 0.5 eV lower.", "As a test of the program alone, VASP made r²SCAN+rVV10 single points on the same structures for 1099 steps of smaller fragments without spin. Its barriers differed from our DFT code's by a mean 0.004 eV (0.6% of their mean size), and by at most 0.03."], "outcome": "On the lowest proposed path DFT couldn't converge this step's saddle, so the barrier is only an estimate, which may be too high or too low. The top is no stationary point: DFT relaxed it with its reacting coordinates held where PET-MAD's path was highest, and with springs on any other bond within the adsorbate that was about to part. ", "in_rev-vdW-DF2": {"apart": {"Ti(CH3)Cl3*": "Ti to 3 Si and 2 Ti; C to 1 Ti; Cl to 1 Ti; Cl to 2 Ti", "H*": "H to 2 Ti", "Ti(CH3)Cl2*": "Ti to 3 Si and 2 Ti; Cl to 1 Ti (×2)"}, "at_the_top": {"bonds_to_the_slab_Å": {"Ti1–Si(s)": [2.38, 2.48], "Ti1–Ti(s)": [2.89, 3.1], "C2–Si(s)": [2.0], "C2–Ti(s)": [2.67], "Cl6–Ti(s)": [2.69], "Cl7–Ti(s)": [2.73], "Cl8–Ti(s)": [2.44]}, "own_bonds_Å": {"Ti1–C2": 2.54, "C2–H3": 1.11, "C2–H4": 1.13, "C2–H5": 1.1, "Ti1–Cl7": 2.3, "Ti1–Cl8": 2.36, "Cl6–H9": 1.28}, "bader_charge_e": -0.79, "bader_charges_e": {"Ti1": 1.29, "C2": -0.69, "H3": -0.01, "H4": -0.01, "H5": 0.04, "Cl6": -0.36, "Cl7": -0.67, "Cl8": -0.67, "H9": 0.29}, "work_function_eV": {"clean": 4.38, "with_it": 4.12}, "d_band_centre_of_the_bonded_atoms_when_clean_eV": 1.09, "largest_move_of_a_slab_atom_Å": 0.18, "wavenumbers_cm-1": "502i 486i 56 66 70 77 99 108 134 148 176 181 233 251 315 326 377 423 665 745 1254 1343 1384 2601 2714 2816 2944", "structure_Å": "Ti1 0.00 0.00 1.63; C2 -0.17 -2.53 1.56; H3 -0.51 -1.98 2.47; H4 -1.01 -3.29 1.49; H5 0.74 -3.09 1.85; Cl6 1.92 3.75 2.50; Cl7 2.21 -0.05 2.25; Cl8 -2.24 0.04 2.39; H9 2.24 4.75 1.76; Si(s) -0.23 1.03 -0.62; Ti(s) 2.27 -0.11 -0.47; Ti(s) -2.35 -0.31 -0.03; Si(s) 0.17 -1.56 -0.16; Ti(s) -1.37 -3.44 -0.64; Ti(s) 1.41 2.87 0.01"}}, "notes": ["HCl* has no energy, as it relaxed to Cl* + H*."], "run_times": ["a search for a fragment's poses with the learned potential PET-MAD (80 atoms): 1,080 s on 16 vCPUs (AMD EPYC).", "a search for a step's saddles with the learned potential PET-MAD (81 atoms): 2,149 s on 16 vCPUs (Intel Xeon).", "rev-vdW-DF2 search for a saddle and its ends in our DFT code, with the learned potential PET-MAD choosing the steps, 2 runs (81 atoms): 594 to 3,243 s each on 16 vCPUs (AMD EPYC, Intel Xeon).", "rev-vdW-DF2 relaxation of a slab in our DFT code (72 atoms): 31 s on 16 vCPUs (AMD EPYC).", "rev-vdW-DF2 single point on a slab in our DFT code, with a search for lower electronic states, 3 runs (72 to 81 atoms): 14 to 396 s each on 16 vCPUs (AMD EPYC, Intel Xeon).", "r²SCAN+rVV10 single point on a slab in our DFT code, with a search for lower electronic states, 2 runs (72 to 81 atoms): 104 to 256 s each on 16 vCPUs (AMD EPYC, Intel Xeon).", "optB88-vdW single point on a slab in our DFT code, with a search for lower electronic states, 2 runs (72 to 81 atoms): 31 to 34 s each on 16 vCPUs (AMD EPYC).", "RPBE single point on a slab in our DFT code, with a search for lower electronic states, 2 runs (72 to 81 atoms): 40 to 60 s each on 16 vCPUs (Intel Xeon).", "searches for saddles and their ends with a learned potential, and not DFT (81 atoms): 14 s on one shared H100.", "rev-vdW-DF2 force constants of an adsorbate by finite differences in our DFT code, 2 runs (81 atoms): 1,091 to 1,752 s each on 16 vCPUs (Intel Xeon)."]}